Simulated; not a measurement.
{"formula": "Y10Ge3Bi3", "space_group": "P-62m", "property": "Bader charges", "method": {"name": "r²SCAN, with Bader's analysis of the density", "program": "our DFT code", "known_error": "In our tests on over 100 crystals, our DFT code's and VASP's mean charges of an element differed by 0.01 e in the median, and by about 0.3 e at most, in perchlorates, where our DFT code's match a calculation with all the electrons."}, "notes": ["Sites are numbered by element in the order of the structure's list, and are given only where an element's atoms differ by 0.05 e or more.", "A Bader charge is not an oxidation state: in a salt it's usually smaller, and in an alloy it also counts how the atoms share the space.", "Our own script averages the atoms' charges, and gives any maximum of the density on a bond between two like atoms of a non-metal or metalloid to those atoms.", "Electrons between the atoms, as in an electride, count as an atom's unless the density has a maximum there.", "The values leave out spin–orbit coupling."], "caution": "The crystal's structure or ground state is in some doubt; see the notes after the results.", "values": {"mean_charges_e": {"Y": 1.29, "Ge": -2.28, "Bi": -2.03}, "charges_of_unlike_sites_e": {"Y1": 1.39, "Y2": 1.1, "Y3": 1.36}, "mean_basin_volumes_Å3": {"Y": 20.3, "Ge": 36.8, "Bi": 40.5}}, "structure": {"cell": {"a": 8.823, "c": 6.444}, "sites": [["Y", "3f", 0.2442, 0, 0], ["Y", "3g", 0.7581, 0, 0.5], ["Y", "4h", "1/3", "2/3", 0.2383], ["Ge", "3f", 0.6135, 0, 0], ["Bi", "3g", 0.3947, 0, 0.5]], "relaxed_in": "r²SCAN", "starting_structure": "a calculated one, made by putting other elements into a structure from the Materials Project or the Crystallography Open Database and relaxing it with the learned potential PET-OMat"}, "ground_state": {"method": "r²SCAN", "program": "our DFT code", "energy_above_hull_meV_per_atom": 51, "magnetic_order": "none", "kind_of_order_is_decided_in_this_method": false}, "notes_on_the_results": {"notes": ["The remaining notes are on the crystal's structure and ground state.", "The magnetic order is undecided, since the lowest states are too close to rank with confidence."]}, "run_times": {"this_property": ["Our DFT code, r²SCAN single point with Bader charges (16 atoms, 288 k-points): 74 s on 4 vCPUs (AMD EPYC)."]}}